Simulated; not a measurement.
{"formula": "CsTlNiI4", "space_group": "P2_1/m", "property": "relaxed structure and formation energy", "method": {"name": "r²SCAN+U+rVV10 (U = 2.4 eV on Ni)", "program": "our DFT code", "known_error": "On oxides and halides with a U in our tests, it missed measured formation enthalpies by 0.03 eV per atom and volumes by 2% on average. Its competing phases and elements may have used any of our builds. Put on one zero, their energies agreed within 0.13 meV per atom in nine of ten, but about one magnetic run in fifty ended in another state."}, "notes": ["A learned potential took the relaxation's first steps, and DFT finished it. No distortion of lower symmetry was looked for, except any that an order of spins or orbitals brings, so the crystal may be unstable against one.", "The values with spin–orbit coupling rest on a further run, with no atom moved and the spins started along c. All the others leave it out. In our tests on six compounds, our DFT code and VASP differed by 0.01 eV per atom on average in the coupling's effect on the formation energy.", "The hull is built from a list of measured and predicted phases of these elements, in the same method. Most of those were relaxed by a learned potential and then loosely by DFT, which in a few left the potential's cell as it was.", "The energies of the metals with a U, and of O₂, F₂ and Cl₂, each have a shift that is fitted to measured formation enthalpies.", "A label such as I1 counts that element's sites, in the structure's order.", "The formation energy is relative to bcc Cs, hcp Tl, Ni's fitted energy and solid I₂.", "Our list of phases has no other structure of this formula, so none was compared.", "Its gap is called direct or indirect in the zone of the magnetic cell, which is twice as large as the crystal's primitive cell and folds its bands.", "In our tests on five chlorides and bromides, the gap in r²SCAN with a U was up to 1.5 eV too narrow.", "With spin–orbit coupling a gap in r²SCAN+U+rVV10 is usually too narrow, so it needn't be nearer the real one than the gap without.", "r²SCAN+U+rVV10 can choose the wrong magnetic order, or give one to a crystal that really has none."], "caution": "Some of these results are doubtful; see the notes after them.", "values": {"formation_energy_eV_per_atom": -0.813, "energy_above_hull_meV_per_atom": 31, "band_gap_eV": 1.67, "gap_is_direct": false, "least_direct_gap_eV": 1.71, "density_g_per_cm3": 5.31, "volume_Å3_per_atom": 40.36, "magnetic_order": "antiferromagnetic", "kind_of_order_is_decided_in_this_method": true, "net_moment_μB_per_formula_unit": 0.0, "formation_energy_with_spin_orbit_eV_per_atom": -0.777, "band_gap_with_spin_orbit_eV": 1.5, "dimensions_of_bonding": 3, "is_polar": false, "nearest_neighbours_Å": {"Ni–I": 2.57, "Tl–I": 3.54, "Cs–I": 3.78}, "neighbours": {"Cs": "11 I (9 at 3.78 to 4.18 and 2 at 4.70 Å) and 1 Ni at 4.24 Å", "Tl": "9 I at 3.54 to 4.18 Å and 2 Ni at 3.83 and 3.88 Å", "Ni": "4 I (1 at 2.57, 1 at 2.58 and 2 at 2.59 Å) [NiI₄ tetrahedron, angles 104 to 130°]", "I1": "1 Ni at 2.58 Å, 4 Tl (1 at 3.54, 1 at 3.69 and 2 at 4.18 Å) and 1 Cs at 3.78 Å", "I2": "1 Ni at 2.57 Å, 1 Tl at 3.74 Å and 4 Cs (2 at 4.02, 1 at 4.04 and 1 at 4.18 Å)", "I3": "1 Ni at 2.59 Å, 2 Tl at 3.54 and 3.60 Å and 3 Cs (1 at 3.90, 1 at 4.00 and 1 at 4.70 Å)"}, "lowest_mixture_of_other_formulas": [{"formula": "CsNiI3", "space_group": "P6_3/mmc", "share_of_atoms": 0.714, "formation_energy_eV_per_atom": -0.891}, {"formula": "TlI", "space_group": "Cmcm", "share_of_atoms": 0.286, "formation_energy_eV_per_atom": -0.724, "structure_is_from": "the Materials Project"}], "energy_above_that_mixture_meV_per_atom": 31}, "structure": {"cell": {"a": 6.982, "b": 7.937, "c": 10.483, "beta": 103.41}, "sites": [["Cs", "2e", 0.2044, 0.25, 0.4209], ["Tl", "2e", 0.6509, 0.25, 0.9638], ["Ni", "2e", 0.0986, 0.25, 0.8032], ["I", "2e", 0.1714, 0.25, 0.056], ["I", "2e", 0.7671, 0.25, 0.6334], ["I", "4f", 0.2918, -0.0067, 0.7469]], "relaxed_in": "r²SCAN+U+rVV10 (U = 2.4 eV on Ni)", "before_relaxation": {"source": "a calculated one from the Alexandria database", "space_group": "P2_1/m", "cell": {"a": 7.343, "b": 8.185, "c": 10.755, "beta": 107.27}, "sites": [["Cs", "2e", 0.193, 0.25, 0.4251], ["Tl", "2e", 0.6672, 0.25, 0.9576], ["Ni", "2e", 0.0942, 0.25, 0.8079], ["I", "2e", 0.1835, 0.25, 0.0558], ["I", "2e", 0.7685, 0.25, 0.634], ["I", "4f", 0.2772, 0.0028, 0.7566]]}}, "notes_on_the_results": {"notes": ["Through its 9 I, Tl shares faces with 2 Tl and 1 Ni, edges with 2 Tl and 3 Ni, and corners with 4 Tl. Through its 4 I, Ni shares a face with 1 Tl, and edges with 3 Tl. That count leaves out Cs.", "Occupations of the d shells' natural orbitals, out of 1 for each spin, with U = 2.4 eV on Ni: Ni, majority 1.00 × 4, 0.99 and minority 1.00 × 2, 0.99, 0.22 × 2.", "The electrons with a U may settle in several states, and this is the lowest that a search found in this cell.", "Its band edges weren't searched for again with spin–orbit coupling, so its gap with that may be too wide."]}, "run_times": {"relaxation_and_ground_state": ["The learned potential PET-OMat, first guess at the structure, which DFT may not use (14 atoms): 8 s on 4 vCPUs (AMD EPYC).", "Our DFT code, r²SCAN+U+rVV10 single point, 12 runs (spin-polarised): from 16 s (14 atoms, 24 k-points) to 37 s (28 atoms, 9 k-points, light settings) on 16 vCPUs (Intel Xeon), summing to 4.6 min.", "Our DFT code, r²SCAN+U+rVV10 single point, 8 runs (14 atoms, light settings): from 33 s (12 k-points) to 75 s (18 k-points, spin-polarised) on 4 vCPUs (Intel Xeon), summing to 6.8 min.", "Our DFT code, r²SCAN+U+rVV10 search for the lowest filling of the orbitals (14 atoms, 6 k-points, spin-polarised, light settings): 3.6 min on 4 vCPUs (Intel Xeon).", "Our DFT code, r²SCAN+U+rVV10 search for the lowest filling of the orbitals (28 atoms, 4 k-points, spin-polarised, light settings): 44 s on 16 vCPUs (Intel Xeon).", "Our DFT code, r²SCAN+U+rVV10 relaxation, 4 runs (spin-polarised): from 43 s (14 atoms, 80 k-points, 2 steps) to 3.0 min (28 atoms, 40 k-points, 5 steps) on 16 vCPUs (Intel Xeon), summing to 5.4 min.", "Our DFT code, r²SCAN+U+rVV10 single point with band energies, 3 runs (28 atoms, spin-polarised): from 62 s (8 k-points, bands at 14 k-points) to 3.7 min (40 k-points, bands at 29 k-points) on 16 vCPUs (Intel Xeon), summing to 7.6 min.", "Our DFT code, r²SCAN+U+rVV10+SOC single point with band energies (28 atoms, 8 k-points, bands at 14 k-points): 3.7 min on 16 vCPUs (Intel Xeon).", "Together these used 6.6 vCPU-hours."]}}